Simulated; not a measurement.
{"formula": "AgIn(BF4)2", "space_group": "P-3", "property": "relaxed structure and formation energy", "method": {"name": "r²SCAN", "program": "dft", "known_error": "On oxides and halides in our tests, it missed measured formation enthalpies by 0.07 eV per atom and volumes by 1% on average. Its competing phases and elements may have used any of our builds. Put on one zero, their energies agreed within 0.13 meV per atom in nine of ten, but about one magnetic run in fifty ended in another state."}, "notes": ["A learned potential took the relaxation's first steps, and DFT finished it. No distortion of lower symmetry was looked for, except any that an order of spins or orbitals brings, so the crystal may be unstable against one.", "The hull is built from a list of measured and predicted phases of these elements, in the same method. Most of those were relaxed by a learned potential and then loosely by DFT, which in a few left the potential's cell as it was.", "In our tests the cohesive energies of 22 transition metals missed by 0.4 eV per atom on average, and a compound carries its elements' errors in proportion.", "A label such as F1 counts that element's sites, in the structure's order.", "Our list of phases has no other structure of this formula, so none was compared.", "r²SCAN puts Cu's and Ag's filled d levels too high, so such a compound's gap is typically 1 to 2 eV too narrow, and can close."], "structure": {"cell": {"a": 5.005, "c": 8.287}, "sites": [["Ag", "1a", 0, 0, 0], ["In", "1b", 0, 0, 0.5], ["B", "2d", "1/3", "2/3", 0.2515], ["F", "2d", "1/3", "2/3", 0.422], ["F", "6g", 0.0707, 0.3995, 0.1975]], "relaxed_in": "r²SCAN", "before_relaxation": {"source": "a calculated one from the Alexandria database", "space_group": "P-3", "cell": {"a": 5.188, "c": 8.25}, "sites": [["Ag", "1a", 0, 0, 0], ["In", "1b", 0, 0, 0.5], ["B", "2d", "1/3", "2/3", 0.2542], ["F", "2d", "1/3", "2/3", 0.4269], ["F", "6g", 0.0834, 0.4, 0.1989]]}}, "values": {"formation_energy_eV_per_atom": -2.6, "energy_above_hull_meV_per_atom": 48, "cohesive_energy_eV_per_atom": 4.66, "band_gap_eV": 4.04, "gap_is_direct": false, "least_direct_gap_eV": 4.09, "density_g_per_cm3": 3.66, "volume_Å3_per_atom": 14.98, "magnetic_order": "none", "dimensions_of_bonding": 3, "is_polar": false, "nearest_neighbours_Å": {"B–F": 1.4, "Ag–F": 2.47, "In–F": 2.96}, "neighbours": {"Ag": "6 F at 2.47 Å [AgF₆ octahedron, angles 81 to 99°]", "In": "12 F (6 at 2.96 and 6 at 3.11 Å) [distorted InF₁₂ cuboctahedron]", "B": "4 F (3 at 1.40 and 1 at 1.41 Å)", "F1": "1 B at 1.41 Å and 3 In at 2.96 Å", "F2": "1 B at 1.40 Å, 1 Ag at 2.47 Å (B–F–Ag 132°) and 1 In at 3.11 Å"}, "lowest_mixture_of_other_formulas": [{"formula": "BF3", "space_group": "P2_1/c", "share_of_atoms": 0.5, "formation_energy_eV_per_atom": -2.998, "structure_is_from": "the Materials Project"}, {"formula": "InBF4", "space_group": "Pnma", "share_of_atoms": 0.25, "formation_energy_eV_per_atom": -2.727, "structure_is_from": "the Materials Project"}, {"formula": "InF3", "space_group": "R-3c", "share_of_atoms": 0.167, "formation_energy_eV_per_atom": -2.804, "structure_is_from": "the Materials Project"}, {"formula": "Ag", "share_of_atoms": 0.083}], "energy_above_that_mixture_meV_per_atom": 48}, "notes_on_the_results": {"notes": ["Through its 6 F, Ag shares faces with 2 In, and corners with 6 B. Through its 12 F, In shares faces with 2 Ag, and edges with 6 In and 6 B. Through its 4 F, B shares edges with 3 In, and corners with 3 Ag.", "The formation energy is relative to fcc Ag, tetragonal In, α-rhombohedral B and F₂ molecules.", "No moments survive from a start with parallel spins.", "The band gap is indirect, from M to A. The least direct gap lies at A."]}, "run_times": {"relaxation_and_ground_state": ["The learned potential PET-MAD, first guess at the structure, which DFT may not use (12 atoms): 17 s on 4 vCPUs (AMD EPYC).", "r²SCAN single point (12 atoms, 75 k-points, spin-polarised): 13 s on 4 vCPUs (AMD EPYC).", "r²SCAN relaxation (12 atoms, 75 k-points, 8 steps): 14 s on 4 vCPUs (AMD EPYC).", "r²SCAN relaxation (12 atoms, 288 k-points, 2 steps): 9 s on 16 vCPUs (AMD EPYC).", "r²SCAN single point with band energies, 2 runs (12 atoms, 75 k-points): 9 s (bands at 24 k-points) and 16 s (bands at 72 k-points) on 4 vCPUs (AMD EPYC).", "Together these used 7.0 vCPU-minutes."]}}